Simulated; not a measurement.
{"title": "The resistivity that dilute Ti adds to Nb", "method": "Plane-wave PAW DFT in our DFT code, at 570 eV with a Fermi–Dirac smearing of 0.1 eV. In a small cell of 64 sites, r²SCAN relaxed each defect from one or more shaken starts with no symmetry, and the lowest end was searched for lower electronic and magnetic states in each functional but LAK, which is run without spin, and only where r²SCAN finds no moment. A moment that gains under 0.01 eV is dropped. That form, and up to two within 0.2 eV of it, were then relaxed with their symmetry held in a large cell of 216 sites at the crystal's own lattice, which chose between them. The resistivity is that of a lone defect in the infinite metal, to all orders in the large cell's self-consistent potential (on 4×4×4 k-points), and is averaged over its equivalent sites and orientations. One at.% is one defect for each 100 of the crystal's atoms. PBEsol, RPBE and LAK take the same structure, scaled to their own volume of the crystal. It's the cold, dilute limit, with no phonons, clusters or Kondo effect, and with no spin–orbit coupling unless that is named.", "our tests": "In our r²SCAN tests on about ten symmetric defects in six good metals, a denser mesh or a smearing of 0.04 eV changed the resistivity by at most 2%, and a cell of half the size by at most 4% (or 5% for one very weak scatterer). On 28 impurities' places, about twice as many fresh starts of the same kinds found nothing lower by more than about 0.01 eV, but other kinds of start often did. The functionals' spread is no bound on the error. Where H, B, C, N, O, F, P, S, Cl or Ar stands for a host atom, it was also searched from farther off that site. That found a lower form or pair at about one site in five, as their records say. Other guests had that search only in a few roomy hosts. About 600 of the searched sites also had a wider search in VASP, which led to a still lower form or pair at about 4% of them, so some of the rest probably have one too.", "lab check": "This method passed its lab check on elemental metals. The main method differed from the measured residual resistivities of 67 solutes and vacancies, in 12 elemental metals, by 30% on average, where our limit for passing is 35%. The 6 vacancies were off by a factor of 1.6 on average (5 too high), and the 12 solutes in cobalt by a factor of 1.6 on average (11 too low). The worst was a magnetic solute, too low by a factor of 4.9 in r²SCAN, but within a quarter in three other functionals. The main method differed from 6 less certain values, among them Ru's only two, by a factor of 2.3 on average. We found no measurement for Rh, Ir or a compound.", "host": {"formula": "Nb", "structure": "bcc", "space group": "Im-3m (229)", "a, b and c in r²SCAN, Å": [3.304, 3.304, 3.304]}, "defects": [{"defect": "Ti on the Nb site", "the added resistivity in the dilute limit, in µΩ·cm per at.%, as a mean over directions": {"r²SCAN": 1.04, "PBEsol": 0.956, "RPBE": 1.0, "LAK": 1.12}, "the methods' range, as % of their mean": 16, "that resistivity from the small cell, in r²SCAN": {"relaxed": 1.05, "with the host's atoms left on their sites": 0.877}, "the relaxed defect, in r²SCAN": {"nearest atoms' distances from it, Å (and those of their sites in the perfect crystal)": ["8 Nb at 2.87 (2.86)", "6 Nb at 3.27 (3.30)"], "largest move of a host atom, Å": 0.04, "swelling of the crystal at a fixed number of sites, Å³, from the stress": -1.1, "Bader charge, e": 0.93}, "search": {"starts": 1}}], "series": ["The resistivity of Ti in place of an atom in conductors for wiring", "The resistivity of foreign atoms on the Nb site of Nb"], "structures, in r²SCAN": {"crystal": {"primitive vectors, Å": [[-1.6522, 1.6522, 1.6522], [1.6522, -1.6522, 1.6522], [1.6522, 1.6522, -1.6522]], "atoms, Å": ["Nb 0 0 0"], "supercell, in primitive vectors": [[6, 0, 0], [0, 6, 0], [0, 0, 6]]}, "Ti on the Nb site": {"place in the crystal, Å": [0.0, 0.0, 0.0], "nearest atoms, from there": ["Ti 0 0 0", "Nb 1.659 1.659 -1.659", "Nb -1.659 -1.659 1.659", "Nb 1.659 -1.659 1.659", "Nb -1.659 1.659 -1.659", "Nb -1.659 1.659 1.659", "Nb 1.659 1.659 1.659", "Nb 1.659 -1.659 -1.659", "Nb -1.659 -1.659 -1.659", "Nb 3.265 0 0", "Nb -3.265 0 0", "Nb 0 3.265 0", "Nb 0 0 3.265", "Nb 0 -3.265 0", "Nb 0 0 -3.265", "Nb 0 -3.305 3.305", "Nb 0 3.305 -3.305", "Nb -3.305 0 3.305", "Nb 3.305 3.305 0", "Nb 3.305 0 3.305", "Nb -3.305 3.305 0", "Nb 0 3.305 3.305", "Nb 0 -3.305 -3.305", "Nb 3.305 0 -3.305", "Nb 3.305 -3.305 0", "Nb -3.305 0 -3.305", "Nb -3.305 -3.305 0"]}}, "run_times": ["r²SCAN relaxation of the perfect crystal in our DFT code (1 atoms): 4 s on 8 vCPUs (AMD EPYC).", "r²SCAN relaxations from several starts, without symmetry, in our DFT code (64 atoms): 603 s on 16 vCPUs (AMD EPYC).", "r²SCAN search for lower electronic states in our DFT code (64 atoms): 1,424 s on 16 vCPUs (Intel Xeon).", "PBEsol stresses of the perfect crystal, for its volume, in our DFT code (1 atoms): 7 s on 8 vCPUs (AMD EPYC).", "PBEsol search for lower electronic states in our DFT code (64 atoms): 276 s on 16 vCPUs (AMD EPYC).", "RPBE stresses of the perfect crystal, for its volume, in our DFT code (1 atoms): 7 s on 8 vCPUs (AMD EPYC).", "RPBE search for lower electronic states in our DFT code (64 atoms): 242 s on 16 vCPUs (Intel Xeon).", "r²SCAN relaxation in our DFT code (216 atoms): 269 s on 16 vCPUs (Intel Xeon 6975P-C).", "r²SCAN residual resistivity in our DFT code, 3 runs (64 to 216 atoms): 122 to 418 s each on 16 vCPUs (AMD EPYC, Intel Xeon).", "PBEsol residual resistivity in our DFT code (216 atoms): 781 s on 16 vCPUs (Intel Xeon).", "RPBE residual resistivity in our DFT code (216 atoms): 284 s on 16 vCPUs (AMD EPYC).", "LAK stresses of the perfect crystal, for its volume, in our DFT code (1 atoms): 10 s on 8 vCPUs (AMD EPYC).", "LAK residual resistivity in our DFT code, in which at least one calculation stopped for want of memory: 506 s on 16 vCPUs (Intel Xeon 6975P-C).", "LAK residual resistivity in our DFT code (216 atoms): 29 s on one H100.", "r²SCAN single point on the perfect supercell in our DFT code, 2 runs (64 to 216 atoms): 40 to 60 s each on 16 vCPUs (AMD EPYC, Intel Xeon).", "PBEsol single point on the perfect supercell in our DFT code (216 atoms): 57 s on 16 vCPUs (AMD EPYC).", "RPBE single point on the perfect supercell in our DFT code (216 atoms): 57 s on 16 vCPUs (AMD EPYC).", "r²SCAN stresses of the perfect crystal, for its volume, in our DFT code (1 atoms): 8 s on 8 vCPUs (AMD EPYC)."]}